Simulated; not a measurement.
{"title": "P in place of Si, by its depth in H-covered 3C-SiC(001)-2×1", "sort": "surface segregation", "process": "epitaxy on 3C-SiC from the vapour, or its doping, pretreatment or contamination", "equation": "P (deep) + Si (shallow) → P (shallow) + Si (deep)", "surface": "H-covered 3C-SiC(001)-2×1: rows of dimers, eight to a cell, on the face that ends in Si. Each dangling bond bears H.", "series": [{"series": "surface segregation, as the dopant changes (its sublattice: Si sites; crystal: 3C-SiC; face: (001)-2×1; cover: H)", "what_changes": "the dopant", "here": "P"}, {"series": "surface segregation, as its sublattice changes (dopant: P; crystal: 3C-SiC; face: (001)-2×1; cover: H)", "what_changes": "its sublattice", "here": "Si sites"}], "method": {"slab": "The slab has 14 atomic layers, and was built at the bulk's r²SCAN+rVV10 lattice constants. Its lowest two layers are held, as is the underside's ending of H. The top's reconstruction and cover were chosen, and weren't tested against others. The dopant was relaxed from the lattice's sites. No other form, such as an interstitial, was searched for. For this record DFT relaxed all but the 64 held atoms of the slab's 272 (Si₁₁₁PC₁₁₂H₄₈), in a periodic cell of 12.31 by 12.31 Å at 90° (1.52 nm²) that is 30 Å high.", "dft": "Plane-wave PAW DFT in our DFT code, with a cutoff of 510 eV (around which the plane waves fade out), a 2×2 mesh of k-points shifted from Γ by 0.5 and 0.5 of a step, Gaussian smearing of 0.02 eV and a dipole correction. Each gas is one molecule in a box, at the same cutoff. Structures were converged on r²SCAN+rVV10's own forces, to 0.03 eV/Å unless a doubt says otherwise, by our optimiser, in which a learned potential only chooses the next point. Each energy is then a single point with a search for lower electronic states, magnetic ones included. The values in HSE06-D3(BJ), rev-vdW-DF2, RPBE and ωB97M-V are such single points on r²SCAN+rVV10's structures, and not those methods' own minima or saddles. RPBE has no dispersion term, so can put a state that dispersion binds, as it does a large adsorbed molecule, far too high.", "search": "Each slab was relaxed by DFT from the built lattice, with no search for rebuilt forms, so a lower form may exist."}, "known_errors": ["This sort of step missed our check against measurements. Against 6 measured segregation enthalpies on Si(001) and Ge(001), r²SCAN+rVV10 was off by 0.29 eV on average (53% of their mean size), and too low in 4. On the same structures the error was 0.30 eV (53%) in HSE06-D3(BJ), 0.26 eV (47%) in rev-vdW-DF2, 0.28 eV (51%) in RPBE. Of 9 differences over 0.3 eV between those cases, r²SCAN+rVV10 had the right sign in 8, and was off by 0.39 eV (72%) on average. The references are all one laboratory's, from growth that may not have reached equilibrium, and no compound was checked.", "On our structures, mostly of non-metals, VASP's single points repeated 133 of r²SCAN+rVV10's barriers to 0.008 eV on average (1% of their mean size), and 159 reaction energies to 0.012 eV (1%). A finer k-mesh moved such values by under 0.01 eV on average (under 1%), and by 0.17 eV at most.", "Segregation energies can depend more on the k-mesh than that average, where the dopant gives a carrier. A dopant can also give its carrier to the surface's own states, and its energy then needn't have levelled off by the deep reference's layer.", "Energies are electronic ones, extrapolated to no smearing, with no zero-point, thermal or entropy terms and no spin–orbit coupling. They hold for this slab and coverage, and the slab's size wasn't varied for this case."], "values": [{"quantity": "segregation energy to the top atomic layer", "definition": "The neutral slab's energy with the P atom there, less that with it in the ninth atomic layer, so it's negative where the shallower site is favoured. There is one P atom to 152 Å² of the face, so neither state is the dilute bulk's. In a covered site the P atom starts bonded to that site's H.", "eV": {"r²SCAN+rVV10": -0.45, "HSE06-D3(BJ)": -0.45, "rev-vdW-DF2": -0.36, "RPBE": -0.38}, "agreement": "The slab's 3 methods with dispersion agree on the sign, and span 0.09 eV, or 20% of r²SCAN+rVV10's value. RPBE, without dispersion, has the same sign as r²SCAN+rVV10."}, {"quantity": "segregation energy to the third atomic layer (between the dimer rows)", "definition": "As for the value before, at this site.", "eV": {"r²SCAN+rVV10": 0.03, "HSE06-D3(BJ)": -0.01, "rev-vdW-DF2": 0.04, "RPBE": 0.07}, "agreement": "The slab's 3 methods with dispersion lie on both sides of zero, and span 0.05 eV."}, {"quantity": "segregation energy to the third atomic layer (under a dimer row)", "definition": "As for the value before, at this site.", "eV": {"r²SCAN+rVV10": 0.0, "HSE06-D3(BJ)": -0.03, "rev-vdW-DF2": 0.02, "RPBE": 0.05}, "agreement": "The slab's 3 methods with dispersion lie on both sides of zero, and span 0.05 eV."}, {"quantity": "segregation energy to the top atomic layer, with that site's H gone to the gas as ½ H₂", "definition": "The energy of the slab with a bare P atom in its top layer and of half a H₂ molecule, less that of the wholly covered slab with the P atom in the ninth atomic layer.", "eV": {"r²SCAN+rVV10": -1.4, "HSE06-D3(BJ)": -1.31, "rev-vdW-DF2": -1.36, "RPBE": -1.48}, "agreement": "The slab's 3 methods with dispersion agree on the sign, and span 0.09 eV, or 6% of r²SCAN+rVV10's value. RPBE, without dispersion, has the same sign as r²SCAN+rVV10."}], "notes": ["HSE06-D3(BJ)'s values are less sure, since the program warned of the state “P in the top atomic layer”, the state “P in the third atomic layer (between the dimer rows)”, the state “P in the third atomic layer (under a dimer row)” and the state “P in the ninth atomic layer” (gap may close)."], "states": {"about": "All of these are r²SCAN+rVV10's, unless a key names another method. An atom's number is its place in the cell, and a bonded neighbour is any atom within about 1.3 times the sum of the covalent radii, which at a saddle can be a mere contact. Bader's charges are left out where their basins were doubtful, and on a slab with covalent bonds between like atoms, where their signs can mislead. Löwdin's are on another scale, and are too positive by the electrons that their orbitals miss, as their mean shows. Atoms' moments are Hirshfeld's. A slab's gap and edges are those of the whole thin slab at its k-points, surface states and underside included, so they aren't the material's own. Those points omit Γ, so they can overstate even the slab's gap, and serve only to compare states. Where a molecule has no bound empty level, its LUMO is a state of its box. The dipole is the whole cell's, and is positive where its positive end is on top.", "each": [{"state": "P in the top atomic layer", "formula": "Si₁₁₁PC₁₁₂H₄₈", "forms_relaxed_by_dft": 1, "bonded_neighbours_Å": {"P11": "H271 1.41, C23 1.80, C27 1.80, Si12 2.35, Si39 2.84, Si43 2.84"}, "loewdin_charges_e": {"P11": 0.78, "mean of all atoms": 0.04}, "moments_muB": {"cell": 0.94}, "gap_eV": {"r²SCAN+rVV10": 0.05, "HSE06-D3(BJ)": 0.15}, "band_edges_from_the_vacuum_eV": {"HSE06-D3(BJ)": {"highest_filled": -2.89, "lowest_empty": -2.74}}, "dipole_e_Å": -0.51, "positions_Å": "P11 6.54 6.16 20.65; Si12 8.89 6.16 20.73; C23 6.19 4.65 19.73; C27 6.19 7.66 19.73; Si39 7.72 4.61 18.57; Si43 7.72 7.70 18.57; H271 5.81 6.16 21.86"}, {"state": "P in the third atomic layer (between the dimer rows)", "formula": "Si₁₁₁PC₁₁₂H₄₈", "forms_relaxed_by_dft": 1, "bonded_neighbours_Å": {"P38": "C23 1.81, C22 1.81, C58 1.82, C54 1.82"}, "loewdin_charges_e": {"P38": 1.29, "mean of all atoms": 0.04}, "moments_muB": {"cell": 0.84}, "gap_eV": {"r²SCAN+rVV10": 0.04, "HSE06-D3(BJ)": 0.14}, "band_edges_from_the_vacuum_eV": {"HSE06-D3(BJ)": {"highest_filled": -3.05, "lowest_empty": -2.91}}, "dipole_e_Å": -0.65, "positions_Å": "C22 3.11 4.62 19.69; C23 6.12 4.62 19.69; P38 4.62 4.62 18.68; C54 4.62 3.12 17.63; C58 4.62 6.11 17.63"}, {"state": "P in the third atomic layer (under a dimer row)", "formula": "Si₁₁₁PC₁₁₂H₄₈", "forms_relaxed_by_dft": 1, "bonded_neighbours_Å": {"P39": "C55 1.80, C59 1.80, C24 1.82, C23 1.82"}, "loewdin_charges_e": {"P39": 1.28, "mean of all atoms": 0.04}, "moments_muB": {"cell": 0.88}, "gap_eV": {"r²SCAN+rVV10": 0.04, "HSE06-D3(BJ)": 0.15}, "band_edges_from_the_vacuum_eV": {"HSE06-D3(BJ)": {"highest_filled": -3.05, "lowest_empty": -2.9}}, "dipole_e_Å": -0.64, "positions_Å": "C23 6.24 4.62 19.67; C24 9.15 4.62 19.67; P39 7.69 4.62 18.57; C55 7.69 3.12 17.56; C59 7.69 6.11 17.56"}, {"state": "P in the ninth atomic layer", "formula": "Si₁₁₁PC₁₁₂H₄₈", "forms_relaxed_by_dft": 1, "bonded_neighbours_Å": {"P139": "C122 1.82, C123 1.82, C155 1.82, C151 1.83"}, "loewdin_charges_e": {"P139": 1.28, "mean of all atoms": 0.04}, "moments_muB": {"cell": 0.98}, "gap_eV": {"r²SCAN+rVV10": 0.06, "HSE06-D3(BJ)": 0.15}, "band_edges_from_the_vacuum_eV": {"HSE06-D3(BJ)": {"highest_filled": -3.32, "lowest_empty": -3.18}}, "dipole_e_Å": -1.01, "positions_Å": "C122 4.67 6.16 13.18; C123 7.64 6.16 13.19; P139 6.16 6.16 12.14; C151 6.16 4.67 11.09; C155 6.16 7.65 11.08"}, {"state": "P in the top atomic layer, without that site's H", "formula": "Si₁₁₁PC₁₁₂H₄₇", "forms_relaxed_by_dft": 1, "bonded_neighbours_Å": {"P11": "C23 1.89, C27 1.89, Si12 2.36"}, "loewdin_charges_e": {"P11": 0.28, "mean of all atoms": 0.04}, "gap_eV": {"r²SCAN+rVV10": 2.19, "HSE06-D3(BJ)": 2.74}, "band_edges_from_the_vacuum_eV": {"r²SCAN+rVV10": {"highest_filled": -5.52, "lowest_empty": -3.33}, "HSE06-D3(BJ)": {"highest_filled": -5.86, "lowest_empty": -3.12}}, "dipole_e_Å": -0.94, "positions_Å": "P11 6.44 6.16 20.86; Si12 8.80 6.16 20.75; C23 6.20 4.65 19.74; C27 6.20 7.66 19.74"}, {"state": "H₂ in the gas", "formula": "H₂", "bonded_neighbours_Å": {"H1": "H2 0.74"}, "loewdin_charges_e": {"H1": 0.04, "mean of all atoms": 0.04}, "homo_lumo_gap_eV": {"r²SCAN+rVV10": 10.91, "HSE06-D3(BJ)": 11.48}}]}, "run_times": ["r²SCAN+rVV10 relaxation in our DFT code, with the learned potential PET-MAD choosing the steps, 5 runs (271 to 272 atoms): 359 to 1,274 s each on 16 vCPUs (AMD EPYC 9755).", "r²SCAN+rVV10 single point in our DFT code, with a search for lower electronic states, 5 runs (271 to 272 atoms): 448 to 761 s each on 16 vCPUs (AMD EPYC 9755, Intel Xeon 6975P-C).", "r²SCAN+rVV10 relaxation of a molecule in our DFT code, with the learned potential PET-MAD choosing the steps (2 atoms): 15 s on 8 vCPUs (AMD EPYC).", "r²SCAN+rVV10 single point of a molecule in our DFT code, with a search for lower electronic states (2 atoms): 18 s on 8 vCPUs (AMD EPYC).", "rev-vdW-DF2 single point in our DFT code, with a search for lower electronic states, 5 runs (271 to 272 atoms): 380 to 831 s each on 16 vCPUs (AMD EPYC 9755).", "RPBE single point in our DFT code, with a search for lower electronic states, 5 runs (271 to 272 atoms): 328 to 482 s each on 16 vCPUs (AMD EPYC 9755).", "HSE06-D3(BJ) single point in our DFT code, with a search for lower electronic states, 4 runs (272 atoms): 1,216 to 1,408 s each on 32 vCPUs (AMD EPYC 9755).", "a run of our DFT code that needed more memory, 2 runs (271 atoms): 884 to 3,131 s each on 16 vCPUs (AMD EPYC 9755).", "HSE06-D3(BJ) single point in our DFT code, with a search for lower electronic states (271 atoms): 33 s on one H100.", "ωB97M-V single point in our DFT code, with a search for lower electronic states (271 atoms): 135 s on one H100.", "rev-vdW-DF2 single point of a molecule in our DFT code, with a search for lower electronic states (2 atoms): 9 s on 8 vCPUs (AMD EPYC).", "RPBE single point of a molecule in our DFT code, with a search for lower electronic states (2 atoms): 6 s on 8 vCPUs (AMD EPYC).", "HSE06-D3(BJ) single point of a molecule in our DFT code, with a search for lower electronic states (2 atoms): 9 s on 8 vCPUs (AMD EPYC).", "ωB97M-V single point of a molecule in our DFT code, with a search for lower electronic states (2 atoms): 22 s on 8 vCPUs (AMD EPYC)."]}